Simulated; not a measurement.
{"formula": "InN", "space_group": "P6_3mc", "property": "a dopant's or impurity's charge states, levels and formation energy", "of": {"defect": "interstitial Al"}, "series": ["Guests between the atoms in InN (P6_3mc)", "Al between the atoms in different crystals"], "results": {"r²SCAN": {"method": {"name": "r²SCAN supercell at one k-point, searched from several starting structures in PBEsol, corrected for its size, and set against HSE06's band edges, with the energies of the states that are stable or nearly so from a larger supercell of 140 atoms at four k-points", "program": "VASP 6.6.1 for the supercells and the alignment of the band edges, and our DFT code for the host's permittivities, gap in HSE06 and competing phases, with our own scripts for the search, the relaxations and the size correction", "known_error": "As it's run here, against 10 measured levels of interstitials (all in Si or Ge), this method was 0.08 eV off on average, or 7% of the gap (18% at worst), where guessing mid-gap is 27% off. Any that it didn't find in the gap (2) count as at its edge. That passed our mark. For impurities of all sorts it missed our pass mark in Ge, since it lacked over a fifth of the levels and it often mistook the change from one guest to another: 29 levels were 24% of the gap off on average, and mostly too high. The tests of the method as it's run here weren't blind: the calculation, and our rules for which values count, were refined after results on those cases had been seen, though nothing was fitted to them. Formation energies were checked only for 8 interstitial 3d metals in Si, and were 0.43 eV (16%) from measured ones on average, and mostly too low.", "formation_energies": "They are VASP's, all lowered by 0.08 eV, which is our DFT code's difference from it on single points at a charge of +3, each with its own elements. That is because VASP's PAW files here are lighter."}, "values": {"host_band_gap_in_HSE06_eV": 0.68, "stable_charges": [3, 2, 1, 0], "further_charges_may_be_stable": true, "transition_levels": [{"charges": "+3/+2", "rests_on": "a hydrogen-like model with r²SCAN's band mass", "above_valence_band_eV": 0.63, "below_conduction_band_eV": 0.05, "kind": "shallow donor"}, {"charges": "+2/+1", "rests_on": "a hydrogen-like model with r²SCAN's band mass", "above_valence_band_eV": 0.66, "below_conduction_band_eV": 0.02, "kind": "shallow donor"}, {"charges": "+1/0", "rests_on": "a hydrogen-like model with r²SCAN's band mass", "above_valence_band_eV": 0.67, "below_conduction_band_eV": 0.01, "kind": "shallow donor"}], "formation_energy_with_fermi_level_at_valence_band_top_eV": {"+3": 0.63, "+2": 1.26, "+1": 1.92, "0": 2.59}, "formation_energy_with_fermi_level_in_mid_gap_eV": 1.65, "growth_for_these_energies": {"chemical_potentials_from_elements_at_0_K_eV": {"Al": -3.06}, "in_equilibrium_with": ["elemental In", "solid AlN from the Materials Project"]}}, "bader_charges": {"method": "Bader's partition of r²SCAN's density in our DFT code, on VASP's structures and spins, in units of e. They are usually much smaller than formal charges.", "by_the_cell's_charge": {"+3": {"guest": 2.39, "nearest_neighbours": [{"element": "N", "count": 3, "mean_charge": -1.84, "in_the_perfect_crystal": -1.56}]}}}, "second_code": {"method": "Our DFT code repeated the stable states in r²SCAN as single points on VASP's structures and spins, with its own PAW files and its own energies of the elements. It then searched each for a lower electronic state, with the spin free and the atoms held. The structures, the band edges, any change in a larger supercell and any hydrogen-like estimate are taken from the first calculation, so those aren't checked.", "formation_energy_from_the_elements_in_mid_gap": {"VASP_eV": -1.33, "dft_eV": -1.41, "difference_as_percent": -6.3}, "search_by_charge": {"+3": "It found no state more than 0.05 eV lower."}}}, "HSE06": {"method": {"name": "HSE06 supercell at one k-point, with the atoms relaxed from where r²SCAN left them after a search in PBEsol, and corrected for its size, with r²SCAN's changes of energy in a larger supercell of 140 atoms at four k-points", "program": "Our DFT code, after the semilocal runs in VASP 6.6.1, with our own scripts for the search, the relaxations and the size correction", "known_error": "As it's run here, against 9 measured levels of interstitials (all in Si or Ge), this method was 0.13 eV off on average, or 12% of the gap (28% at worst), where guessing mid-gap is 26% off. Any that it didn't find in the gap (2) count as at its edge. That missed our pass mark, since it lacked over a fifth of the levels. It gave no value for 1 more. For impurities of all sorts it missed our pass mark in Ge, since it lacked over a fifth of the levels and it often mistook the change from one guest to another: 30 levels were 24% of the gap off on average, and mostly too high. The tests of the method as it's run here weren't blind: the calculation, and our rules for which values count, were refined after results on those cases had been seen, though nothing was fitted to them."}, "values": {"host_band_gap_eV": 0.68, "stable_charges": [3, 2, 1, 0], "further_charges_may_be_stable": true, "transition_levels": [{"charges": "+3/+2", "rests_on": "a hydrogen-like model with r²SCAN's band mass", "above_valence_band_eV": 0.63, "below_conduction_band_eV": 0.05, "kind": "shallow donor"}, {"charges": "+2/+1", "rests_on": "a hydrogen-like model with r²SCAN's band mass", "above_valence_band_eV": 0.66, "below_conduction_band_eV": 0.02, "kind": "shallow donor"}, {"charges": "+1/0", "rests_on": "a hydrogen-like model with r²SCAN's band mass", "above_valence_band_eV": 0.68, "below_conduction_band_eV": 0.0, "kind": "shallow donor"}]}}, "DD-RSH-CAM": {"method": {"name": "DD-RSH-CAM supercell at one k-point, with the atoms relaxed from where r²SCAN left them after a search in PBEsol, and corrected for its size, with r²SCAN's changes of energy in a larger supercell of 140 atoms at four k-points", "program": "Our DFT code, after the semilocal runs in VASP 6.6.1, with our own scripts for the search, the relaxations and the size correction", "known_error": "As it's run here, against 9 measured levels of interstitials (all in Si or Ge), this method was 0.23 eV off on average, or 20% of the gap (54% at worst), and mostly too high, where guessing mid-gap is 26% off. Any that it didn't find in the gap (2) count as at its edge. That missed our pass mark, since it lacked over a fifth of the levels. It gave no value for 1 more. For impurities of all sorts it missed our pass mark in Ge, since it lacked over a fifth of the levels and it often mistook the change from one guest to another: 30 levels were 23% of the gap off on average, and mostly too high. The tests of the method as it's run here weren't blind: the calculation, and our rules for which values count, were refined after results on those cases had been seen, though nothing was fitted to them."}, "values": {"host_band_gap_eV": 0.68, "stable_charges": [3, 2, 1, 0], "further_charges_may_be_stable": true, "transition_levels": [{"charges": "+3/+2", "rests_on": "a hydrogen-like model with r²SCAN's band mass", "above_valence_band_eV": 0.63, "below_conduction_band_eV": 0.05, "kind": "shallow donor"}, {"charges": "+2/+1", "rests_on": "a hydrogen-like model with r²SCAN's band mass", "above_valence_band_eV": 0.66, "below_conduction_band_eV": 0.02, "kind": "shallow donor"}, {"charges": "+1/0", "rests_on": "a hydrogen-like model with r²SCAN's band mass", "above_valence_band_eV": 0.68, "below_conduction_band_eV": 0.0, "kind": "shallow donor"}]}}}, "agreement": "The functionals r²SCAN, HSE06 and DD-RSH-CAM agree that this defect can turn positive (a donor level), and that it is stable at a charge of +3, +2, +1 and 0. A level counts here however deep it is, and needn't dope the crystal. Further charges may be stable in each. Of the levels that can be compared, (+1/0) differs most: r²SCAN, HSE06 and DD-RSH-CAM make it shallow by the same hydrogen-like model, and differ by 1% of the gap. These results aren't independent: the hybrids start from r²SCAN's structures and spins, or from each other's, and try no other charge, and r²SCAN takes HSE06's band edges.", "formation_energy_from_the_elements_in_mid_gap": {"about": "The guest comes from its element at 0 K, and any atom that it replaces returns to its own, so no compound limits their chemical potentials. The Fermi level is in the middle of HSE06's gap, and each method has its own lowest charge there. The elements have r²SCAN's structures and magnetic orders in each method, but for weak moments and moves worth under 0.05 eV, and any change that r²SCAN found in a larger supercell is added in each. Unless it's noted otherwise, the r²SCAN and rev-vdW-DF2 values are VASP's, shifted by our DFT code's difference from it on single points in r²SCAN. The HSE06 value comes from the same code and supercells as its levels, with no dispersion forces. The rev-vdW-DF2 value comes from single points in VASP on r²SCAN's structures and spins, at each charge within 0.5 eV of the lowest in r²SCAN. HSE06's and rev-vdW-DF2's formation energies haven't been checked against measurements.", "r²SCAN": {"program": "VASP, shifted towards our DFT code", "charge": 3, "energy_eV": -1.41}, "HSE06": {"program": "our DFT code", "charge": 3, "energy_eV": -1.31, "by_charge_with_fermi_level_at_valence_band_top_eV": {"+3": -2.33}}, "rev-vdW-DF2": {"program": "VASP, shifted towards our DFT code", "charge": 3, "energy_eV": -1.25}, "agreement": {"on_the_sign": "they agree", "spread_eV": 0.16, "spread_as_percent_of_the_mean_size": 12}}, "explaining_quantities": {"about": "These are for the first supercell, and the charges that came out stable, except those whose energy is only an estimate. Each functional relaxes from the last one's structure, and stops once it's predicted to gain under 8 meV more (16 in r²SCAN, after its first step), so distances may be a few hundredths of an Å off its own minimum, or still the last one's. One k-point can split bonds that should be equal, by as much as 6% for a soft centre in a narrow gap, and so a splitting of that size doesn't show a real distortion. A guest's move off its site may be false too. Orbitals are Kohn–Sham ones at the supercell's one k-point, which misses the band edges, and count from that functional's own valence-band top with no correction for the cell's charge, so they aren't transition levels. The nearest atoms needn't all be bonded.", "host_band_edges_on_r²SCAN's_structure_with_the_mean_potentials_aligned": {"r²SCAN": {"valence_band_top_eV": 0.0, "conduction_band_bottom_eV": 0.08}, "HSE06": {"valence_band_top_eV": -0.49, "conduction_band_bottom_eV": 0.19}}, "host_static_permittivity_in_HSE06_principal_values": [12.0, 12.0, 13.5], "r²SCAN": {"moments_and_shares": "within VASP's atomic spheres", "by_charge": {"+3": {"nearest_atoms_Å": {"N": [1.87, 1.88, 1.88], "In": [2.69]}, "largest_move_of_a_host_atom_Å": 0.32, "the_cell's_moment_μB": 0, "highest_filled_orbital": {"eV": -0.22, "percent_on_the_guest": 0}, "lowest_empty_orbital": {"eV": 1.12, "percent_on_the_guest": 2}}}}, "HSE06": {"moments_and_shares": "Hirshfeld's and Voronoi's, in our DFT code", "by_charge": {"+3": {"nearest_atoms_Å": {"N": [1.87, 1.87, 1.87], "In": [2.67]}, "largest_move_of_a_host_atom_Å": 0.31, "the_cell's_moment_μB": 0, "highest_filled_orbital": {"eV": -0.27, "percent_on_the_guest": 0}, "lowest_empty_orbital": {"eV": 1.72, "percent_on_the_guest": 3}}}}, "DD-RSH-CAM": {"moments_and_shares": "Hirshfeld's and Voronoi's, in our DFT code", "by_charge": {"+3": {"nearest_atoms_Å": {"N": [1.86, 1.87, 1.87], "In": [2.66]}, "largest_move_of_a_host_atom_Å": 0.31, "the_cell's_moment_μB": 0, "highest_filled_orbital": {"eV": -0.29, "percent_on_the_guest": 0}, "lowest_empty_orbital": {"eV": 1.89, "percent_on_the_guest": 3}}}}}, "structure": {"host": {"relaxed_in": "r²SCAN", "relaxed_by": "our DFT code", "cell": {"a": 3.547, "c": 5.722}, "sites": [["In", "2b", "1/3", "2/3", 0], ["N", "2b", "1/3", "2/3", 0.3794]], "starting_structure": "a measured one from the Crystallography Open Database"}, "defect_in_r²SCAN": {"supercell_vectors_Å": [[10.642, 0.0, 0.0], [5.321, 9.217, 0.0], [0.0, 0.0, 11.444]], "the_16_nearest_atoms_from_the_guest_by_charge_Å": {"+3": [["N", -1.56, -0.91, 0.5], ["N", 0.02, 1.81, 0.49], ["N", 1.58, -0.89, 0.49], ["In", -1.95, 1.14, 1.45], ["In", 0.02, -2.27, 1.45], ["In", 1.98, 1.14, 1.44], ["In", -1.83, -1.08, -1.81], ["In", 0.04, 2.16, -1.81], ["In", 1.89, -1.06, -1.81], ["N", -1.72, 1.02, -2.28], ["N", 0.03, -2.02, -2.29], ["N", 1.8, 1.03, -2.3], ["N", -1.76, 1.04, 3.53], ["N", 0.03, -2.06, 3.53], ["N", 1.81, 1.04, 3.52], ["N", -3.57, 2.08, 0.53]]}}}, "notes": {"on all the methods": ["Charges from +3 to +1 were calculated, in a supercell of 72 atoms whose images lie 10.6 Å apart. There, at one mean-value k-point, away from Γ, VASP relaxed 20 defect structures with PBEsol, and then, with r²SCAN, the best at each charge that the defect held. A relaxation stops, often at its first step in the second functional, once it is predicted to gain under 4 meV more in the first or 8 meV in the second (16 after its first step), and that gain is counted. One that runs out of steps may have up to 50 meV left. The size correction (after Kumagai and Oba) uses a static permittivity of 12.0 to 13.5 by axis, from our DFT code's perturbation theory with HSE06. That permittivity may not be converged. Of the structures in PBEsol, 12 began from random places, at a charge of +3. Where PBEsol left other forms near the best there, the lowest few were relaxed in r²SCAN too. That stage found no clearly lower state that is counted.", "At a charge of +3, it has 3 N at 1.87 Å.", "No run was made at a charge of 0, so a deeper state there isn't ruled out. No run was made at a negative charge, since the search stops where PBEsol shows no level of the defect's own for more electrons, so such a state isn't ruled out.", "Only its likeliest places and some random ones were calculated, so a lower one may have been missed.", "A guest that takes a host atom's site, and leaves that atom between the others, can count as this defect too, but the search often misses such forms. The values aren't compared with those of the two as separate defects, which may cost less.", "With so narrow a gap in r²SCAN the bands are far from parabolic, so the band mass is rough, and so is a shallow level's depth.", "Only the nearest neighbours are listed, so longer bonds may be left out.", "Every value leaves out spin–orbit coupling.", "The host was relaxed with its symmetry kept. On a coarser k-mesh that both codes took, VASP's gap with the supercell's PAW files differs from our DFT code's in HSE06 by −0.010 eV (−1.4%), and in DD-RSH-CAM by +0.002 eV (+0.3%).", "DD-RSH-CAM's share of exact exchange comes from the electronic permittivity in HSE06, since r²SCAN nearly closes the gap, and wasn't made self-consistent. Fitted to the screening in the random-phase approximation on r²SCAN's bands, its inverse range is 1.35 Å⁻¹.", "The search can still miss a lower structure. In 91 settled defects of a random sample, twelve further random starting structures at each charge that they held lowered the least energy at some Fermi level by over 0.1 eV in 11, in r²SCAN's first supercell. The median of those falls was 0.4 eV (17% of the gap), and the largest 1.9 eV. Counting unstable charges too, 27 of 424 states fell by over 0.1 eV. This record's values include no such further random structures.", "To scale any error here, 0.1 eV is 15% of this crystal's gap in HSE06. The tests and other runs of ours that the methods' notes cite mostly used earlier builds of the programs."], "on r²SCAN": ["Aligned by the mean electrostatic potential, HSE06's valence-band top lies 0.49 eV below r²SCAN's, and its conduction-band bottom 0.11 eV above r²SCAN's, whose gap is 0.08 eV with the supercell's settings. Unless it is said below, a deep level stays put while those edges move, so its depth changes by that edge's shift.", "With r²SCAN, VASP also relaxed the states that are stable or nearly so in a larger supercell, of 140 atoms whose images lie 13.6 Å apart, and corrected them likewise. That changed their energies by −0.28 eV at +3. In that cell they and the perfect crystal were last relaxed with four k-points in place of one, which by itself changed their energies by up to 0.01 eV. The results include those changes, while the structures are the first cell's. Any other charge takes the change of the nearest one that was repeated. Counting from the valence-band top, the first cell alone gave (+3/+2) shallow, about 0.048 eV from the conduction-band bottom by a hydrogen-like model; (+2/+1) shallow, about 0.021 eV from the conduction-band bottom by a hydrogen-like model; (+1/0) shallow, under 0.01 eV from the conduction-band bottom by a hydrogen-like model. A still larger cell might move the formation energy by up to as much again, either way.", "The level (+3/+2) is shallow: no deeper state of its electron was found by a search that began in PBEsol, and a hydrogen-like model with a calculated band mass of 0.062 free-electron masses binds it by roughly 0.048 eV. The level (+2/+1) is shallow: no deeper state of its electron was found by a search that began in PBEsol, and a hydrogen-like model with a calculated band mass of 0.062 free-electron masses binds it by roughly 0.021 eV. The level (+1/0) is shallow: no supercell had that charge, and a hydrogen-like model with a calculated band mass of 0.062 free-electron masses binds it by under 0.01 eV.", "By these energies the crystal can't form from N₂ at 1000 K and 1 bar (−1.03 eV for N), so the growth that needs the least of that gas is taken, whether or not it is the best. From its element at 0 K, whatever else that would form, it costs 3.06 eV less.", "The size correction reaches 1.8 eV in the first supercell, so the energy at a charge of +3 is less sure.", "The chemical potentials rest on energies at 0 K in r²SCAN, by our DFT code, of the elements, the host and any competing phases, each relaxed within its symmetry and searched for lower magnetic states in small cells. Those phases were picked from lists of known and predicted crystals by earlier calculations and learned potentials' estimates, so one may have been missed. Unmeasured cells that seem to be only the host with a little of the guest weren't counted."], "on HSE06": ["Our DFT code then relaxed the perfect cell and two of the defect's structures in HSE06, on the same lattice. The perfect cell's atoms hardly moved. The valence-band top and the gap of 0.68 eV are HSE06's by our DFT code for the crystal's own cell, whose atoms were relaxed likewise, but on a k-mesh and with its symmetry kept. That hardly changed the gap.", "At each structure's end our DFT code searched for a lower electronic state, with the net spin free. The atoms were held in that search, so it can miss a state that is lower only once they have moved. For the states that count it found none more than 0.03 eV lower.", "With r²SCAN, VASP also relaxed the states that are stable or nearly so in a larger supercell, of 140 atoms whose images lie 13.6 Å apart, and corrected them likewise. That changed their energies by −0.28 eV at +3. In that cell they and the perfect crystal were last relaxed with four k-points in place of one, which by itself changed their energies by up to 0.01 eV. HSE06 wasn't run in that cell, and its energies at those charges are given the same changes. Any other charge takes the change of the nearest one that was repeated.", "As the Fermi level rises through the gap, the defect's charge goes from +3 to +2, then +1, then 0. (+3/+2) is shallow: no deeper state of its electron was found, and a hydrogen-like model with a calculated band mass of 0.062 free-electron masses binds it by roughly 0.048 eV. (+2/+1) is shallow: no deeper state of its electron was found, and a hydrogen-like model with a calculated band mass of 0.062 free-electron masses binds it by roughly 0.021 eV. (+1/0) is shallow: no supercell had that charge, and a hydrogen-like model with a calculated band mass of 0.062 free-electron masses binds it by under 0.01 eV. No negative state was found to be stable in the gap.", "Counting from the valence-band top, the study from r²SCAN's energies, in the same gap, has (+3/+2) shallow, about 0.048 eV from the conduction-band bottom by a hydrogen-like model; (+2/+1) shallow, about 0.021 eV from the conduction-band bottom by a hydrogen-like model; (+1/0) shallow, under 0.01 eV from the conduction-band bottom by a hydrogen-like model.", "In HSE06 some of the charge is in a band at a charge of +2, so that state is left out.", "The defect's own relaxation in HSE06 gained 0.02 eV at +3.", "These further numbers aren't settled. A state at a charge of +2 isn't counted, since some of the charge is in a band. If it is counted, then by HSE06's own states, at +3 and +2, (+3/+2) lies 0.40 eV inside the conduction band. The energy of so spread an electron depends on the cell. At its one k-point, the perfect crystal's lowest empty level lies 1.30 eV above the conduction-band bottom, and the electron gains up to 0.12 eV by exchange with itself.", "A shallow level's depth isn't the hybrid's own, since the model takes the mass and permittivity that the study in r²SCAN used."], "on DD-RSH-CAM": ["Our DFT code then relaxed the perfect cell and two of the defect's structures in DD-RSH-CAM, on the same lattice. The perfect cell's atoms hardly moved. The valence-band top and the gap of 0.68 eV are DD-RSH-CAM's by our DFT code for the crystal's own cell, whose atoms were relaxed likewise, but on a k-mesh and with its symmetry kept. That hardly changed the gap. DD-RSH-CAM's share of exact exchange falls from 100% at short range to 14% at long range, which is the inverse of the crystal's electronic permittivity, and is half way between at 0.4 Å.", "At each structure's end our DFT code searched for a lower electronic state, with the net spin free. The atoms were held in that search, so it can miss a state that is lower only once they have moved. For the states that count it found none more than 0.03 eV lower.", "With r²SCAN, VASP also relaxed the states that are stable or nearly so in a larger supercell, of 140 atoms whose images lie 13.6 Å apart, and corrected them likewise. That changed their energies by −0.28 eV at +3. In that cell they and the perfect crystal were last relaxed with four k-points in place of one, which by itself changed their energies by up to 0.01 eV. DD-RSH-CAM wasn't run in that cell, and its energies at those charges are given the same changes. Any other charge takes the change of the nearest one that was repeated.", "As the Fermi level rises through the gap, the defect's charge goes from +3 to +2, then +1, then 0. (+3/+2) is shallow: no deeper state of its electron was found, and a hydrogen-like model with a calculated band mass of 0.062 free-electron masses binds it by roughly 0.048 eV. (+2/+1) is shallow: no deeper state of its electron was found, and a hydrogen-like model with a calculated band mass of 0.062 free-electron masses binds it by roughly 0.021 eV. (+1/0) is shallow: no supercell had that charge, and a hydrogen-like model with a calculated band mass of 0.062 free-electron masses binds it by under 0.01 eV. No negative state was found to be stable in the gap.", "Counting from the valence-band top, the study from r²SCAN's energies, in HSE06's gap of 0.7 eV, has (+3/+2) shallow, about 0.048 eV from the conduction-band bottom by a hydrogen-like model; (+2/+1) shallow, about 0.021 eV from the conduction-band bottom by a hydrogen-like model; (+1/0) shallow, under 0.01 eV from the conduction-band bottom by a hydrogen-like model.", "In DD-RSH-CAM some of the charge is in a band at a charge of +2, so that state is left out.", "The defect's own relaxation in DD-RSH-CAM gained 0.03 eV at +3.", "These further numbers aren't settled. A state at a charge of +2 isn't counted, since some of the charge is in a band. If it is counted, then by DD-RSH-CAM's own states, at +3 and +2, (+3/+2) lies 0.44 eV inside the conduction band. The energy of so spread an electron depends on the cell. At its one k-point, the perfect crystal's lowest empty level lies 1.47 eV above the conduction-band bottom, and the electron gains up to 0.24 eV by exchange with itself.", "A shallow level's depth isn't the hybrid's own, since the model takes the mass and permittivity that the study in r²SCAN used."]}, "run_times": ["HSE06 single point, with a search for lower states, in our DFT code (72 atoms): 301 s on 8 vCPUs (AMD EPYC).", "HSE06 relaxation, with a search for lower states, in our DFT code, 3 runs (72 to 73 atoms): 306 to 1,625 s each on 8 vCPUs (Intel Xeon).", "HSE06 band edges of the host in our DFT code (4 atoms): 7 s on 16 vCPUs (AMD EPYC).", "HSE06 relaxation of the host's own cell in our DFT code (4 atoms): 11 s on 8 vCPUs (AMD EPYC).", "DD-RSH-CAM single point, with a search for lower states, in our DFT code (72 atoms): 409 s on 8 vCPUs (AMD EPYC).", "DD-RSH-CAM relaxation, with a search for lower states, in our DFT code, 3 runs (72 to 73 atoms): 298 to 2,464 s each on 8 vCPUs (Intel Xeon).", "DD-RSH-CAM band edges of the host in our DFT code, 2 runs (4 atoms): 10 to 19 s each on 16 vCPUs (AMD EPYC, Intel Xeon).", "DD-RSH-CAM relaxation of the host's own cell in our DFT code (4 atoms): 12 s on 8 vCPUs (AMD EPYC).", "HSE06 single point of a reference in our DFT code (1 atoms): 12 s on 8 vCPUs (AMD EPYC).", "r²SCAN single point, with a search for lower states, in our DFT code, 2 runs (72 to 73 atoms): 48 to 78 s each on 8 vCPUs (AMD EPYC, Intel Xeon).", "r²SCAN single point of a reference in our DFT code (1 atoms): 3 s on 8 vCPUs (AMD EPYC)."]}